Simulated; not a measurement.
{"formula": "Ba2SmMoO6", "space_group": "P-1", "property": "refractive index and optical absorption", "method": {"name": "r²SCAN+U by independent particles, moved to HSE06's gap, without excitons, local fields, phonons or spin–orbit coupling", "program": "our DFT code", "known_error": "We have no test on magnets or with 4f electrons held in the core, and in our tests on 54 other crystals with direct gaps over 1.2 eV, it missed the refractive index measured below the gap by 3% on average."}, "notes": ["In a magnet one shift for all transitions is crude, and those within an ion's own shell, which colour many such crystals, are missing. The 4f electrons of Sm are held in the core, so every transition from or to them is missing, and the real crystal can absorb light below these onsets.", "The onsets share the error of HSE06's gap. In our one test on a magnet of a 4d or 5d metal HSE06's gap was about 2 eV wider than the measured one, and in 44 magnetic insulators of 3d metals it missed by 0.7 eV on average.", "The remaining notes are on the crystal's structure and ground state.", "Sm is calculated as trivalent, with its 4f electrons held in the core, so their moment and levels are left out. Its PAW file is pslibrary's, regenerated with an added f projector that was set by agreement with VASP.", "Sm's empty 4f level may really lie below the conduction band, and narrow the gap.", "The gap in r²SCAN+U may be too narrow, but a U on Mo or W can also open a gap in a crystal that is really a metal.", "r²SCAN+U can choose the wrong magnetic order, or give one to a crystal that really has none.", "A U can give moments to a compound with one d electron that really has none, as it does the metal SrVO₃, and VO₂, whose ions really pair.", "With a U, an order of the d orbitals can distort a crystal far more than it really does."], "caution": "Some of these results are doubtful; see the notes after them.", "values": {"refractive_index_at_long_wavelengths": 2.2, "electronic_permittivity": 4.85, "refractive_index_at_589_nm": 2.28, "refractive_index_at_589_nm_by_polarisation": {"at 28° from a": 2.26, "at 60° from c": 2.27, "at 12° from b": 2.31}, "birefringence_at_long_wavelengths": 0.055, "birefringence_at_589_nm": 0.052, "abbe_number": null, "onset_of_direct_absorption_at_1_per_μm_eV": 3.07, "onset_above_band_gap_eV": 1.82, "onset_of_direct_absorption_at_10_per_μm_eV": 3.12, "direct_absorption_at_589_nm_per_μm": 0.48, "efficiency_of_an_ideal_solar_cell_0.5_μm_thick_by_direct_absorption_percent": 11.6}, "structure": {"cell": {"a": 5.965, "b": 5.979, "c": 6.001, "alpha": 119.13, "beta": 119.22, "gamma": 91.1}, "sites": [["Ba", "2i", 0.2486, 0.746, 0.496], ["Sm", "1a", 0, 0, 0], ["Mo", "1e", 0.5, 0.5, 0], ["O", "2i", 0.23, 0.6976, 0.0008], ["O", "2i", 0.2737, 0.2768, 0.5314], ["O", "2i", 0.3019, 0.2303, 0.9835]], "relaxed_in": "r²SCAN+U (U = 2.7 eV on Mo)", "starting_structure": "a measured one from the Crystallography Open Database"}, "ground_state": {"method": "r²SCAN+U", "program": "our DFT code", "energy_above_hull_meV_per_atom": 0, "magnetic_order_without_4f_moments": "antiferromagnetic"}, "notes_on_the_results": {"notes": ["Every transition is moved up by 0.30 eV, which makes the least direct gap 1.28 eV, as in HSE06. The band gap in HSE06 is 1.24 eV, and without phonons nothing is absorbed between the two.", "The transition across r²SCAN+U's least direct gap is forbidden or nearly so: its Kane energy 2|p|²/m is under 0.01 eV. The first transition at that point whose mean Kane energy is 1 eV or more lies 2.66 eV higher.", "Direct absorption that is under 1 per μm, but can still matter in a thick piece, begins at the least direct gap of 1.28 eV.", "Some polarisation reaches 1 per μm at 1.62 eV, but from 1.67 to 2.71 eV none does, and only at 3.18 eV do they all. The first polarisation lies at 36° from c and the last at 45° from a, 14° apart. In between, the strongest absorption falls back to 0.08 per μm, at 3.02 eV.", "Up to 8 eV, the mean ε₂, smoothed, has peaks of 1.4 at 3.2 eV and 4.4 at 5.1 eV.", "Light of 589 nm lies above the direct gap, so the index there is the real part of a complex one, which we haven't tested and which can change fast with the wavelength. The mean index rises by 0.0929 from 656 to 486 nm, for an Abbe number of 13.8, which doesn't count, since the crystal absorbs at or near those wavelengths.", "Sunlight (AM1.5G) offers 37.8 mA/cm² above the band gap of 1.24 eV, of which a film 500 nm thick on a mirror, with no reflection at its front, absorbs 13.6. With only the radiative loss of a perfect absorber with that gap, a film's efficiency would be 11.6%.", "A weaker band lies below the main absorption, and the onset at 1 per μm may be either's.", "HSE06 can hold up moments and open a false gap in a compound of a 4d or 5d metal that is really a metal, as many ruthenates and molybdates are.", "The remaining notes are on the crystal's structure and ground state.", "The crystal's relaxation began in space group Fm-3m with 10 atoms in the primitive cell, and didn't keep that symmetry."]}, "run_times": {"this_property": ["Our DFT code, HSE06 single point with band energies, 2 runs (20 atoms, 24 k-points, bands at 7 k-points, spin-polarised): 8.5 to 12 min each on 16 vCPUs (AMD EPYC).", "Our DFT code, PBEsol+U single point, 2 runs (20 atoms, 8 k-points, spin-polarised): 13 to 20 s each on 4 vCPUs (AMD EPYC).", "Our DFT code, PBEsol+U search for the lowest filling of the orbitals (20 atoms, 8 k-points, spin-polarised, light settings): 1.8 min on 4 vCPUs (AMD EPYC).", "Our DFT code, r²SCAN+U single point with independent-particle optics, 2 runs (20 atoms, 126 k-points, spin-polarised): 70 s (1 k-point for the optics, 67 empty bands) and 25 min (104 empty bands) on 16 vCPUs (AMD EPYC).", "Together these used 12 vCPU-hours."]}}